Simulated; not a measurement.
{"fragment": "Al(N(CH3)2)3", "formula": "AlC6H18N3", "covered_by": "Br*, 16 in the cell, or 7.9 a nm²", "face": "Al₃Sc(111)", "about": "Part of a network of reactions for the thermal atomic layer deposition of Al3Sc on itself. The slab was cut from the crystal at rev-vdW-DF2's lattice (a = 4.094 Å), and is 7.3 Å thick, with its lowest 50% of atoms held and Al and Sc outermost. In rev-vdW-DF2 it had the lowest surface energy of 9 endings of 5 low-index faces that aren't polar, each in its smallest cell, at chemical potentials midway between those of the film's equilibria with its two neighbouring solids. In rev-vdW-DF2's tests of this slab with Cl, CO and an adatom, a finer k-mesh than the energies' moved an energy of adsorption by up to 0.03 eV (2.3%), a wider cell (where the site was the same) by 0.04 eV (2.8%), and more held layers by 0.11 eV (7.6%), where the percentages are of those energies' mean size.", "method": "Plane-wave PAW DFT in our DFT code. rev-vdW-DF2 made the structures and vibrations, from starts that learned potentials proposed, and r²SCAN+rVV10, optB88-vdW and RPBE are single points on those structures. optB88-vdW is close kin to rev-vdW-DF2, so their agreement shows little. RPBE has no dispersion, so it binds large fragments too weakly, to the slab and to each other. A star marks what is adsorbed. Energies are electronic, with no zero-point energy unless they say so. PET-MAD ran with D3 dispersion. The slab is Al84Sc28, with its lowest 56 atoms held, in a cell of 2.03 nm² by 27.5 Å, with a dipole correction. Its k-mesh is 2×2 shifted for structures and 2×2 shifted for energies, which are extrapolated from a Gaussian smearing of 0.2 eV. Each energy had a search for lower electronic states. rev-vdW-DF2's also tested for a magnet, and the other methods have spin only where it found one. In a bond or a structure the slab's atoms are marked (s) and the layer's (l), and z is from the slab's highest atom under the layer alone. Atoms count as bonded within 1.22 times the sum of their covalent radii plus 0.1 Å, and hollows of different stacking aren't told apart. Wavenumbers are with the slab held still, so by the reduced mass the stretch of a bond to one of its atoms is too low, by up to about half where that atom is much the lighter. The layer is held still too, so the stretch of a heavy atom's bond to one of its light atoms can be several times too low. The layer's copies are spectators, and whatever the equation names is added to them. Every structure has that same count, which stay whole on the slab but are arranged anew, and its energy is taken against the layer alone, as its own search arranged it, which needn't be the lowest way. What is added can squeeze the spectators into the rest of a small cell, which can cost more than on a wide face at this coverage. Only a metal atom that is added, bare or in a complex, may bond to spectators, and not if one of its ligands is their like. Any other bond to one counts as another species, and so as another step. Whether such a layer would form, or last at a process's temperature, isn't tested here.", "the_layer_alone_in_rev-vdW-DF2": {"copies_by_their_bonds": {"Br to 1 Al and 1 Sc": 15, "Br to 2 Al and 1 Sc": 1}}, "known_errors": ["Against 9 binding energies of H, O and small molecules on Ru, Rh and Ir, derived from measurements, the mean absolute error was 0.33 eV (29% of the mean size) in rev-vdW-DF2, 0.49 (43%) in r²SCAN+rVV10, 0.33 (29%) in optB88-vdW and 0.29 (25%) in RPBE. In rev-vdW-DF2, all of them were too strong. RPBE's error is mostly that of NH₃ and two alkanes, which it binds too weakly or not at all. In rev-vdW-DF2, 7 differences between them of over 0.2 eV (0.61 on average) were 25% off, and 100% had the right sign. So rev-vdW-DF2 missed our pass mark (0.2 eV and 25%, with differences under 50% off and 85% right in sign). Trends between faces are barely tested. No measured case had a halogen, a precursor or a large ligand, or was on Mo or a compound.", "In all 26 whole reactions that were checked against tabulated enthalpies (of metal halides, carbonyls and RuO₄), all four methods put the way from the gaseous precursor to the film too far uphill, by a mean 1.6 to 1.9 eV a molecule (47% to 57% of the mean size). Their spread doesn't show this error, and how it's shared among the steps is unknown.", "That check is of clean faces. Among spectators only two values were checked, water's binding among O on Ru and CO's barrier to burning among O on Rh (with 0.44 of a layer, against the measured 0.5), and the mean absolute error was 0.18 eV (20% of the mean size) in rev-vdW-DF2, 0.33 (37%) in r²SCAN+rVV10, 0.18 (21%) in optB88-vdW and 0.27 (30%) in RPBE. These are too few for a pass.", "A lower arrangement may exist. A fragment that is no step's reactant has seldom had such a start.", "Of 161 random states and tops on covered faces, a search twice as long from another seed found one lower by over 0.1 eV for 29 (18%), by 1.12 eV at most, and only a higher one for 25. It found one for 1 of the 2 that had none.", "In 14 random cases with no spin in the narrower cells, VASP's r²SCAN+rVV10 gave the saddles' heights over their two ends within 0.008 eV of this program's on average (1.0% of their mean size), and 0.04 eV at worst."], "search": "The learned potential PET-MAD relaxed 56 starts, and then 72 changes to the lowest. The starts brought the free molecule down onto the layer or into a hole in it, or took its poses from the clean face, so a lower form may lie behind a barrier. Some were set aside, as one of the slab's atoms left its site (7 starts); a spectator rose out of contact with the slab (2 starts). Another learned potential relaxed the lowest again. DFT relaxed 4 of the proposed structures.", "reaction": "Al(N(CH3)2)3(g) → Al(N(CH3)2)3*", "its_energy_eV": {"covered": {"rev-vdW-DF2": -0.72, "r²SCAN+rVV10": -0.77, "optB88-vdW": -0.97, "RPBE": 0.44, "range": "1.41 eV, 194% of their mean size (0.25 eV without RPBE)", "signs": "differ, but only by RPBE's"}, "clean": {"rev-vdW-DF2": -2.03, "r²SCAN+rVV10": -2.13, "optB88-vdW": -2.14, "RPBE": -0.32}}, "rise_from_the_clean_face_eV": {"rev-vdW-DF2": 1.31, "r²SCAN+rVV10": 1.36, "optB88-vdW": 1.16, "RPBE": 0.76, "range": "0.60 eV, 52% of their mean size (0.20 eV without RPBE)", "signs": "agree"}, "in_rev-vdW-DF2": {"bonded": "it lies clear of the slab", "bonded_on_the_clean_face": "Al to 2 Al and 1 Sc; N to 1 Sc; N to 1 Al", "bonds_to_the_slab_Å": "none, and the nearest contact is 4.27 Å", "own_bonds_Å": {"Al1–N6": 1.79, "C2–N6": 1.45, "N6–C7": 1.45, "Al1–N15": 1.79, "C11–N15": 1.45, "N15–C16": 1.45, "Al1–N24": 1.79, "C20–N24": 1.45, "N24–C25": 1.45}, "bader_charge_e": 0.1, "bader_charges_e": {"Al1": 2.38, "C2": 0.35, "N6": -1.41, "C7": 0.35, "C11": 0.35, "N15": -1.41, "C16": 0.35, "C20": 0.35, "N24": -1.42, "C25": 0.35}, "work_function_eV": {"the_layer_alone": 4.91, "with_it": 4.66}, "wavenumbers_cm-1": "26 31 40 44 50 56 88 90 112 126 129 144 172 190 195 241 243 246 254 255 256 298 302 305 309 389 390 525 669 670 976 977 986 1054 1054 1054 1078 1079 1080 1122 1123 1124 1153 1160 1162 1252 1252 1253 1391 1395 1397 1414 1415 1417 1418 1418 1422 1433 1437 1438 1447 1448 1449 1466 1467 1468 2842 2848 2848 2849 2855 2856 2871 2878 2882 2884 2888 2893 2997 2999 3002 3006 3007 3008", "to_the_nearest_spectators_Å": ["H14–Br(l) 2.94", "H23–Br(l) 3.01", "H9–Br(l) 3.17"], "structure_Å": "Al1 0.00 0.00 5.26; C2 -2.04 1.96 5.74; H3 -1.16 2.54 6.03; H4 -2.55 2.50 4.92; H5 -2.74 1.95 6.60; N6 -1.68 0.61 5.34; C7 -2.86 -0.19 5.03; H8 -3.50 -0.33 5.92; H9 -2.57 -1.18 4.65; H10 -3.48 0.30 4.25; C11 1.27 2.47 4.53; H12 1.99 2.59 3.70; H13 1.49 3.28 5.26; H14 0.26 2.65 4.13; N15 1.37 1.16 5.14; C16 2.71 0.88 5.62; H17 3.04 1.65 6.35; H18 3.45 0.88 4.79; H19 2.76 -0.10 6.12; C20 1.53 -2.40 4.92; H21 2.18 -1.69 4.38; H22 2.13 -2.85 5.74; H23 1.29 -3.22 4.21; N24 0.33 -1.75 5.41; C25 -0.57 -2.70 6.04; H26 -0.07 -3.25 6.86; H27 -1.45 -2.20 6.46; H28 -0.93 -3.47 5.32; Br(l) -0.76 4.20 1.84; Br(l) 1.98 -5.09 1.96; Br(l) -4.13 -1.85 1.97"}, "notes": ["Al(N(CH3)2)3* is bound differently on the clean face (Al to 2 Al and 1 Sc; N to 1 Sc; N to 1 Al), so the two faces' values are of unlike states."], "run_times": ["a search for a fragment's layers with the learned potential PET-MAD (140 atoms): 2,969 s on 16 vCPUs (Intel Xeon).", "anneals by molecular dynamics, and relaxations with a learned potential, and not DFT (128 atoms): 32 s on one shared H100.", "relaxations with a learned potential, and not DFT, 2 runs (128 to 156 atoms): 2 s each on one shared H100.", "rev-vdW-DF2 relaxation of a slab in our DFT code, 8 runs (128 to 156 atoms): 57 to 1,347 s each on 16 vCPUs (AMD EPYC, Intel Xeon).", "rev-vdW-DF2 single point on a slab in our DFT code, with a search for lower electronic states, 4 runs (128 to 156 atoms): 95 to 488 s each on 16 vCPUs (AMD EPYC, Intel Xeon).", "a search for a fragment's poses with the learned potential PET-MAD (140 atoms): 1,860 s on 16 vCPUs (Intel Xeon).", "a search for a fragment's poses among spectators with the learned potential PET-MAD (156 atoms): 1,276 s on 16 vCPUs (AMD EPYC).", "r²SCAN+rVV10 single point on a slab in our DFT code, with a search for lower electronic states, 2 runs (128 to 156 atoms): 188 to 426 s each on 16 vCPUs (Intel Xeon).", "optB88-vdW single point on a slab in our DFT code, with a search for lower electronic states, 2 runs (128 to 156 atoms): 62 to 78 s each on 16 vCPUs (Intel Xeon).", "RPBE single point on a slab in our DFT code, with a search for lower electronic states, 2 runs (128 to 156 atoms): 27 to 114 s each on 16 vCPUs (AMD EPYC, Intel Xeon).", "rev-vdW-DF2 force constants of an adsorbate by finite differences in our DFT code, 5 runs (156 atoms): 838 to 1,661 s each on 16 vCPUs (AMD EPYC, Intel Xeon)."]}